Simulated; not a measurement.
{"formula": "FeAuTe4", "space_group": "C2/m", "property": "magnetic moments under pressure", "method": {"name": "r²SCAN+rVV10, from cells of slightly less and more volume with the shape and atoms relaxed, at 0 K", "program": "dft", "known_error": "In our tests of r²SCAN on three strongly magnetic metals, the net moment's fall with pressure was within 12% of the measured one in two of them, but three times too small in YFe₂, and in 29 crystals whose d ln m/d ln V was 1 or more, another meta-GGA found no magnetic order in half, and typically differed by a factor of two in the rest."}, "notes": ["The values leave out spin–orbit coupling.", "The remaining notes are on the crystal's structure and ground state.", "r²SCAN+rVV10 can give a metal moments that are too large, or that the real one lacks, and can choose the wrong order."], "caution": "Some of these results are doubtful; see the notes after them.", "values": {"log_moment_slope_with_log_volume": 0.69, "hydrostatic_bulk_modulus_GPa": 48.2}, "structure": {"cell": {"a": 12.879, "b": 4.004, "c": 7.122, "beta": 123.6}, "sites": [["Fe", "2a", 0, 0, 0], ["Au", "2d", 0, 0.5, 0.5], ["Te", "4i", 0.1464, 0, 0.8439], ["Te", "4i", 0.3735, 0, 0.7014]], "relaxed_in": "r²SCAN+rVV10", "starting_structure": "a calculated one from the Alexandria database"}, "ground_state": {"method": "r²SCAN+rVV10", "program": "dft", "energy_above_hull_meV_per_atom": 53, "magnetic_order": "ferromagnetic"}, "notes_on_the_results": {"notes": ["With 2% less and more volume (steps of 0.02 in ln V), and the shape and atoms relaxed, in the same magnetic order, the pressure changes by +1.05 and −0.87 GPa, which is a bulk modulus of 48.2 GPa. Each 1% of volume changes a by 0.47%, b by 0.23% and c by 0.33%, and the angles too.", "The integral of the spin density's size, which is 0.56 μB per atom, changes by −1.33% when squeezed and by +1.41% when stretched, so d ln m/d ln V is 0.69. The net moment changes by −0.019 and +0.040 μB per formula unit.", "Its elastic constants didn't settle whether the structure is mechanically stable, and these results are for it with its symmetry kept."]}, "run_times": {"this_property": ["r²SCAN+rVV10 relaxation in a fixed cell, 9 runs (6 atoms, 576 k-points, spin-polarised): from 22 s (3 steps) to 1.7 min (5 steps) on 16 vCPUs, summing to 9.4 min."]}}